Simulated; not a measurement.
{"formula": "Ca2VPt3Si4", "space_group": "P-4m2", "property": "plasma frequency and Fermi velocity", "method": {"name": "r²SCAN", "program": "The DFT code and BoltzTraP2 26.3.1", "known_error": "In our tests on 28 metals, its plasma frequencies missed the measured ones by 13% in the median and were mostly too high, most of all in the magnets Fe and FeSn, at 1.7 and 2.6 times the measured."}, "notes": ["BoltzTraP2 interpolated the bands from 999 irreducible k-points. The sums over the Fermi surface are at 300 K, without spin–orbit coupling. The plasma frequency is Drude's, unscreened. All electrons are taken to have one mean free path λ, which isn't calculated. Correlations that make electrons heavier are left out.", "These are the figures of the magnetic order that is given, and can change much with that order.", "The remaining notes are on the crystal's structure and ground state.", "A non-collinear magnetic order, of which none was calculated, may be lower.", "r²SCAN can give a metal moments that are too large, or that the real one lacks, and can choose the wrong order."], "values": {"plasma_frequency_eV": 2.06, "rms_fermi_velocity_1e5_m_per_s": 2.45, "resistivity_times_mean_free_path_1e-16_ohm_m2": 30.6, "lowest_plasma_frequency_eV": 1.31, "highest_plasma_frequency_eV": 2.35, "resistivity_times_mean_free_path_along_best_axis_1e-16_ohm_m2": 23.8, "resistivity_times_mean_free_path_along_worst_axis_1e-16_ohm_m2": 70.6}, "structure": {"cell": {"a": 4.147, "c": 10.186}, "sites": [["Ca", "2g", 0, 0.5, 0.2529], ["V", "1a", 0, 0, 0], ["Pt", "1b", 0.5, 0.5, 0], ["Pt", "2g", 0, 0.5, 0.6236], ["Si", "1c", 0.5, 0.5, 0.5], ["Si", "1d", 0, 0, 0.5], ["Si", "2g", 0, 0.5, 0.8647]], "relaxed_in": "r²SCAN", "starting_structure": "a calculated one from the Alexandria database"}, "ground_state": {"method": "r²SCAN", "program": "dft", "energy_above_hull_meV_per_atom": 43, "magnetic_order": "antiferromagnetic"}, "notes_on_the_results": {"notes": ["The plasma frequency is 2.35 eV in the ab plane and 1.31 along c, with a root mean square of 2.06. On their own k-mesh, these sums have 0.47 states per eV and atom at the Fermi level.", "The resistivity times λ is 23.8 × 10⁻¹⁶ Ω m² in the ab plane and 70.6 along c, with a harmonic mean of 30.6."]}, "run_times": {"this_property": ["r²SCAN single point with band energies, 10 runs (20 atoms, 294 k-points, spin-polarised): from 31 s (bands at 30 k-points) to 2.5 min (bands at 500 k-points) on 16 vCPUs (AMD EPYC), summing to 17 min.", "BoltzTraP2, band interpolation and Boltzmann transport, 5 runs (20 atoms, 14 bands): from 4 s (160 irreducible k-points) to 12 s (999 irreducible k-points) on 4 vCPUs (AMD EPYC), summing to 37 s.", "Together these used 4.5 vCPU-hours."]}}